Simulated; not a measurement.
{"formula": "Mg2NF", "space_group": "I4_1/amd", "property": "point defect", "of": {"defect": "N vacancy"}, "method": {"name": "DD-RSH-CAM supercell at one k-point, with the atoms held where r²SCAN left them after a search in PBEsol, and corrected for its size", "program": "VASP 6.6.1, with our DFT code for the band gap and the permittivities, and pydefect 0.10.1 for the correction", "known_error": "Seven anion vacancies' levels were 0.2 eV from measured ones on average."}, "notes": ["Charges from +3 to +1 were calculated, in a supercell of 72 atoms whose images lie 10.1 Å apart. There, at one mean-value k-point, away from Γ, VASP relaxed six defect structures with PBEsol, and then, with r²SCAN, the best at each charge that the defect held. A relaxation stops, often at its first step in the second functional, once it is predicted to gain under 4 meV more in the first or 8 meV in the second, and that gain is counted. One that runs out of steps may have up to 50 meV left. The size correction (after Kumagai and Oba) uses a static permittivity of 9.0 to 12.5 by axis.", "A shallow level's depth isn't the hybrid's own, since the model takes its mass and permittivity from the study in r²SCAN. In our tests on seven alkali halides, DD-RSH-CAM's gap was within 0.45 eV of the measured one in five, and 0.8 and 1.3 eV too wide in the two fluorides. So this gap may be too wide, and levels may lie nearer one edge or both than is given.", "The remaining notes are on the crystal's structure and ground state.", "The gap in r²SCAN is typically 20 to 30% too narrow, by our tests."], "caution": "Some of these results are doubtful; see the notes after them.", "structure": {"origin_choice": 2, "cell": {"a": 4.173, "c": 10.054}, "sites": [["Mg", "8e", 0, 0.25, 0.0874], ["N", "4a", 0, 0.75, 0.125], ["F", "4b", 0, 0.25, 0.375]], "relaxed_in": "r²SCAN", "starting_structure": "a calculated one from the Materials Project"}, "values": {"host_band_gap_eV": 4.88, "stable_charges": [3, 2, 1, 0], "further_charges_may_be_stable": true, "transition_levels": [{"charges": "+3/+2", "above_valence_band_eV": 1.58, "below_conduction_band_eV": 3.31}, {"charges": "+2/+1", "above_valence_band_eV": 2.0, "below_conduction_band_eV": 2.88}, {"charges": "+1/0", "above_valence_band_eV": 4.84, "below_conduction_band_eV": 0.04, "kind": "shallow donor"}]}, "ground_state": {"method": "r²SCAN", "program": "our DFT code", "energy_above_hull_meV_per_atom": 4, "magnetic_order": "none"}, "notes_on_the_results": {"notes": ["VASP then ran DD-RSH-CAM on three of the defect's structures and on the perfect cell, with the atoms held. Those are the states that were stable in r²SCAN or might become so, and the hybrid hasn't tested any other charge. The valence-band top is the perfect cell's highest level, moved by r²SCAN's step from its k-point to the true top, and the gap of 4.9 eV is DD-RSH-CAM's by our DFT code. DD-RSH-CAM's share of exact exchange falls from 100% at short range to 29% at long range, which is the inverse of the crystal's electronic permittivity, and is half way between at 0.4 Å.", "As the Fermi level rises through the gap, the defect's charge goes from +3 to +2, then +1, then 0. (+3/+2) lies 1.58 eV above the valence-band top and 3.31 eV below the conduction-band bottom. (+2/+1) lies 2.00 eV above the valence-band top and 2.88 eV below the conduction-band bottom. (+1/0) is shallow: no supercell had that charge, and a hydrogen-like model with a calculated band mass of 0.31 free-electron masses binds it by roughly 0.042 eV. No negative state was found to be stable in the gap.", "Counting from the valence-band top, the study from r²SCAN's energies, in HSE06's gap of 3.6 eV, has (+3/+2) at 0.63 eV; (+2/+1) at 1.24 eV; (+1/0) shallow, about 0.042 eV from the conduction-band bottom by a hydrogen-like model. That puts (+3/+2) 2.97 eV and (+2/+1) 2.36 eV below HSE06's conduction-band bottom.", "At a charge of +3, its 6 nearest Mg (at first 2.13 Å away) move by 0.2 to 0.6 Å outwards. At a charge of +2, with one unpaired electron and 52% of the atoms' spin on four N, its 6 nearest Mg (at first 2.13 Å away) move by 0.1 to 0.4 Å outwards. At a charge of +1, its 6 nearest Mg (at first 2.13 Å away) move about 0.1 Å outwards.", "No run was made at a charge of 0, so a deeper state there isn't ruled out. No run was made at a negative charge, since the search stops where PBEsol shows no level of the defect's own for more electrons, so such a state isn't ruled out. No search was made for a distortion that traps its electron on the host's atoms, and one so light is taken to stay free.", "The study in r²SCAN has these doubts, which the hybrid hasn't tested. With the Fermi level at the valence-band top, F on N's site and a distant vacancy of F together cost 1.9 eV less, so there this vacancy may turn into such a pair."]}, "run_times": {"this_property": ["Our DFT code, r²SCAN DFPT permittivity and Born charges with their ground state (8 atoms, 200 k-points, further k-points of its own for the field's response): 22 s on 4 vCPUs (AMD EPYC).", "Our DFT code, RPA@r²SCAN dielectric matrix at one q-point with its ground state (8 atoms, 9 k-points, 786 empty bands, 150 eV screening cutoff): 10 s on 4 vCPUs (AMD EPYC).", "Our DFT code, DD-RSH-CAM single point (8 atoms, 147 k-points): 16 s on 16 vCPUs (AMD EPYC).", "Our DFT code, DD-RSH-CAM's screened stand-in single point with band energies (8 atoms, 147 k-points, bands at 2 k-points): 30 s on 16 vCPUs (AMD EPYC).", "Our DFT code, r²SCAN single point (8 atoms, 128 k-points): 5 s on 4 vCPUs (AMD EPYC).", "Our DFT code, HSE06 single point with band energies (8 atoms, 147 k-points, bands at 2 k-points): 20 s on 16 vCPUs (AMD EPYC).", "Our DFT code, r²SCAN single point with band energies (8 atoms, 243 k-points, bands at 4 k-points): 4 s on 4 vCPUs (AMD EPYC).", "Our DFT code, r²SCAN DFPT Γ-point phonons, permittivity and Born charges with their ground state (8 atoms, 200 k-points, further k-points of its own for the field's response): 12 s on 16 vCPUs (AMD EPYC).", "pydefect, finite-size charge corrections, 12 runs: 2 to 3 s each on 4 vCPUs, summing to 28 s.", "Its runs, timed or not, include those on the perfect crystal, and the semilocal search for the defect's structures."]}}